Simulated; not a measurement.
{"step": "BC* → B* + C*", "face": "IrSi(011)", "about": "Part of a survey of atoms and small clusters of C, B, Si and P, some with N or O, which a precursor or co-reactant might leave in the thermal atomic layer deposition of IrSi on itself. The slab was cut from the crystal at rev-vdW-DF2's lattice (a = 5.556, b = 3.295, c = 6.265 Å), and is 7.4 Å thick, with its lowest 50% of atoms held and Si outermost. In rev-vdW-DF2 it had the lowest surface energy, by only 1 to 3%, of 38 endings of 9 low-index faces that aren't polar, each in its smallest cell, at chemical potentials midway between those of the film's equilibria with its two neighbouring solids. In rev-vdW-DF2's tests of this slab with Cl, CO and an adatom, a finer k-mesh than the energies' moved an energy of adsorption by up to 0.03 eV (1.6%), and more held layers by 0.07 eV (4.1%), where the percentages are of those energies' mean size.", "method": "Plane-wave PAW DFT in our DFT code. rev-vdW-DF2 made the structures and vibrations, from starts that learned potentials proposed, and r²SCAN+rVV10, optB88-vdW and RPBE are single points on those structures. optB88-vdW is close kin to rev-vdW-DF2, so their agreement shows little, and RPBE has no dispersion, so it binds large fragments too weakly. A star marks what is adsorbed. Each fragment is alone in its cell on a clean face, where a film that grows is crowded and rough. Energies are electronic, with no zero-point energy unless they say so. The slab is Ir48Si48, with its lowest 48 atoms held, in a cell of 1.57 nm² by 22.5 Å, with a dipole correction. Its k-mesh is 2×2 shifted for structures and 2×2 shifted for energies, which are extrapolated from a Gaussian smearing of 0.2 eV. Each energy had a search for lower electronic states. rev-vdW-DF2's also tested for a magnet, and the other methods have spin only where it found one. Wavenumbers are with the slab held still, so by the reduced mass the stretch of a bond to one of its atoms is too low, by up to about half where that atom is much the lighter. Reactants and products are each at their lowest found, and apart, from runs that aren't among those timed here. Atoms count as bonded within 1.22 times the sum of their covalent radii plus 0.1 Å, and hollows of different stacking aren't told apart.", "search": "The learned potential PET-MAD began 18 scans and 40 guesses with the bonds half made, and refined the lowest, which it also tried at 24 other places. Another learned potential climbed from 32 copies of the lowest tops. DFT tried 5 of the lowest paths, and a lower one may exist. Moves between sites and conformers are taken to be faster than the step. One calculator jumped between all these structures, which is the likely cause of any warning on its trajectory's energy.", "known_errors": ["Against 15 barriers of small molecules on Ru, Rh, Ir and NiAl, derived from measurements (three are those of functionals that match molecular beams, one of them RPBE), the mean absolute error was 0.41 eV (46% of the mean size) in rev-vdW-DF2, 0.50 (55%) in r²SCAN+rVV10, 0.35 (39%) in optB88-vdW and 0.16 (18%) in RPBE. On average rev-vdW-DF2 put the 7 from the gas 0.56 eV (77%) too low, the 5 splittings on the surface 0.29 eV (31%) too low and the 3 recombinations 0.28 eV (22%) too high. In rev-vdW-DF2, 29 differences between them of over 0.2 eV (0.87 on average) were 58% off, and 86% had the right sign. So rev-vdW-DF2 missed our pass mark (0.2 eV and 25%, with differences under 50% off and 85% right in sign). RPBE met it. Trends between faces are barely tested. No measured case had a halogen, a precursor or a large ligand, or was on Mo or a silicide.", "No measured case had B, Si, P, a bare cluster or a C–C scission, and the error in an energy of formation grows with each atom.", "A random 162 steps were searched again on PET-MAD alone, about three times as hard and from another seed. In rev-vdW-DF2 its top was over 0.1 eV lower (about 14% of a typical barrier) in 24, and that much higher in 11. Only 10 of the lower ones were converged saddles that lead to the products, and those were at most 0.5 eV lower.", "As a test of the program alone, VASP made r²SCAN+rVV10 single points on the same structures for 1099 steps of smaller fragments without spin. Its barriers differed from our DFT code's by a mean 0.004 eV (0.6% of their mean size), and by at most 0.03."], "outcome": "The top is a saddle that was converged on DFT's forces, with a negative curvature along its mode. DFT relaxations from its two sides gave the structures before and after it. Those could stop at 0.05 eV/Å, so either may be a shelf and no true minimum.", "top_above_the_reactants_eV": {"rev-vdW-DF2": 1.56, "r²SCAN+rVV10": 1.48, "optB88-vdW": 1.76, "RPBE": 1.49, "range": "0.28 eV, 18% of their mean size (0.28 eV without RPBE)"}, "reaction_energy_eV": {"rev-vdW-DF2": 0.97, "r²SCAN+rVV10": 0.83, "optB88-vdW": 1.14, "RPBE": 0.76, "range": "0.38 eV, 41% of their mean size (0.31 eV without RPBE)", "signs": "agree"}, "rates": {"about": "By transition-state theory, at kT/h over the highest in free energy of the top and the two sides, with no tunnelling, diffusion or count of equivalent paths. Where two fragments meet, a constant is per site, and is to be multiplied by both coverages. The adsorbate's atoms vibrate harmonically on a rigid slab, with imaginary modes and those under 50 cm⁻¹ raised to that, which understates the entropy of what is loosely bound.", "°C": [200, 300, 400], "forward": {"rev-vdW-DF2_zero_point_change_to_the_top_eV": -0.06, "rev-vdW-DF2_prefactor_over_the_top_at_300_°C_per_s": "5.8e+12", "log10_rate_constant_per_s": {"rev-vdW-DF2": [-3.3, -0.4, 1.6], "r²SCAN+rVV10": [-2.5, 0.2, 2.1], "optB88-vdW": [-5.4, -2.2, 0.1], "RPBE": [-2.5, 0.2, 2.1], "range": [2.9, 2.4, 2.0], "range_without_RPBE": [2.9, 2.4, 2.0]}}, "backward": {"rev-vdW-DF2_zero_point_change_to_the_top_eV": -0.03, "rev-vdW-DF2_prefactor_over_the_top_at_300_°C_per_s": "7.6e+12", "log10_rate_constant_per_s": {"rev-vdW-DF2": [6.9, 8.0, 8.7], "r²SCAN+rVV10": [6.3, 7.5, 8.3], "optB88-vdW": [6.7, 7.8, 8.6], "RPBE": [5.5, 6.8, 7.7], "range": [1.4, 1.2, 1.0], "range_without_RPBE": [0.6, 0.5, 0.4]}}}, "in_rev-vdW-DF2": {"apart": {"BC*": "B to 2 Ir and 1 Si; C to 1 Ir and 1 Si", "B*": "B to 3 Ir and 1 Si", "C*": "C to 2 Ir and 2 Si"}, "along_the_path": {"before": {"eV_against_the_top_on_the_structures_mesh": -1.4, "parting_B1–C2_Å": 1.5, "bonded": "B to 2 Ir; C to 2 Ir and 1 Si"}, "top": {"eV_against_the_top_on_the_structures_mesh": 0.0, "parting_B1–C2_Å": 2.25, "bonded": "B to 2 Ir and 2 Si; C to 2 Ir and 1 Si"}, "after": {"eV_against_the_top_on_the_structures_mesh": -0.28, "parting_B1–C2_Å": 2.92, "bonded": "B to 2 Ir and 2 Si; C to 2 Ir and 1 Si"}}, "at_the_top": {"bonds_to_the_slab_Å": {"B1–Si(s)": [2.08, 2.39], "B1–Ir(s)": [2.1, 2.12], "C2–Si(s)": [1.9], "C2–Ir(s)": [1.97, 2.08]}, "bader_charge_e": -1.13, "bader_charges_e": {"B1": -0.15, "C2": -0.98}, "work_function_eV": {"clean": 4.95, "with_it": 5.01}, "d_band_centre_of_the_bonded_atoms_when_clean_eV": -2.1, "largest_move_of_a_slab_atom_Å": 0.52, "wavenumbers_cm-1": "65i 346 453 497 546 558", "structure_Å": "B1 0.00 0.00 0.55; C2 1.14 -1.94 0.64; Si(s) -0.43 -0.74 -1.68; Ir(s) -0.09 1.61 -0.80; Ir(s) 1.81 -0.35 -0.51; Si(s) -2.03 0.32 0.26; Ir(s) 0.34 -2.94 -0.86; Si(s) 2.83 -2.78 0.42"}}, "notes_on_the_results": {"doubts": ["BC* moves an atom of the slab by 1.05 Å, so it doesn't simply lie on the face as that was cut."]}, "run_times": ["a search for a fragment's poses with the learned potential PET-MAD (98 atoms): 247 s on 16 vCPUs (Intel Xeon).", "a search for a step's saddles with the learned potential PET-MAD (98 atoms): 693 s on 16 vCPUs (AMD EPYC).", "rev-vdW-DF2 search for a saddle and its ends in our DFT code, with the learned potential PET-MAD choosing the steps, 2 runs (98 atoms): 1,021 to 2,504 s each on 16 vCPUs (AMD EPYC, Intel Xeon).", "rev-vdW-DF2 relaxation of a slab in our DFT code (96 atoms): 55 s on 16 vCPUs (AMD EPYC).", "rev-vdW-DF2 single point on a slab in our DFT code, with a search for lower electronic states, 3 runs (96 to 98 atoms): 24 to 431 s each on 16 vCPUs (AMD EPYC, Intel Xeon).", "r²SCAN+rVV10 single point on a slab in our DFT code, with a search for lower electronic states, 2 runs (96 to 98 atoms): 126 to 134 s each on 16 vCPUs (AMD EPYC).", "optB88-vdW single point on a slab in our DFT code, with a search for lower electronic states, 2 runs (96 to 98 atoms): 24 to 37 s each on 16 vCPUs (AMD EPYC).", "RPBE single point on a slab in our DFT code, with a search for lower electronic states, 2 runs (96 to 98 atoms): 22 to 88 s each on 16 vCPUs (AMD EPYC, Intel Xeon).", "searches for saddles and their ends with a learned potential, and not DFT (98 atoms): 18 s on one shared H100.", "rev-vdW-DF2 force constants of an adsorbate by finite differences in our DFT code (98 atoms): 336 s on 16 vCPUs (AMD EPYC)."]}